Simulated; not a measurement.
{"formula": "Ba2EuPuO6", "space_group": "P2_1/c", "property": "relaxed structure and formation energy", "method": {"name": "r²SCAN+U (U = 1 eV on Pu)", "program": "dft", "known_error": "On 18 oxides and halides of Np and Pu in our tests, each left out of the fit of its elements' energies, it missed measured formation enthalpies by 0.04 eV per atom on average, but, partly against estimated enthalpies, it put some halides 0.05 to 0.27 too low."}, "notes": ["A learned potential took the relaxation's first steps, and DFT finished it. No distortion of lower symmetry was looked for, except any that an order of spins or orbitals brings, so the crystal may be unstable against one.", "The values with spin–orbit coupling rest on a further run, with no atom moved and the spins started along c. All the others leave it out.", "The hull is built from a list of measured and predicted phases of these elements, in the same method. Most of those were relaxed by a learned potential and then loosely by DFT, which in a few left the potential's cell as it was.", "The energies of the metals with a U, and of O₂, F₂ and Cl₂, each have a shift that is fitted to measured formation enthalpies.", "The density takes Pu's mass number as 244.", "A label such as O1 counts that element's sites, in the structure's order.", "Through its 9 O, Ba shares faces with 1 Eu and 1 Pu, edges with 6 Ba, 3 Eu and 3 Pu, and corners with 6 Ba. Through its 6 O, Eu shares faces with 2 Ba, edges with 6 Ba, and corners with 6 Pu. Through its 6 O, Pu shares faces with 2 Ba, edges with 6 Ba, and corners with 6 Eu.", "The formation energy is relative to bcc Ba, distorted bcc Eu (antiferromagnetic in r²SCAN), Pu's fitted energy and O₂'s fitted energy.", "r²SCAN puts Eu's filled 4f levels too high, which narrows the gap of a compound of divalent Eu or closes it, and its volume can be 5% too small. It also binds trivalent Eu too weakly, by about 0.6 eV for each Eu atom beyond its usual error, in our test against measurement.", "The moments on plutonium are the spins alone, without the orbital moment, which opposes the spin and is usually as large or larger. The real moments on plutonium, and their order, may be quite different, or they may vanish.", "Plutonium has no stable isotope, so this crystal is radioactive.", "Its gap is called direct or indirect in the zone of the magnetic cell, which is twice as large as the crystal's primitive cell and folds its bands.", "The formation energy isn't corrected for spin–orbit coupling.", "Beside the open 4f shell of trivalent Ce, Eu or Yb, the gap in r²SCAN+U usually opens at the 4f levels, and was 4 to 8 times too narrow in our tests on five oxides.", "r²SCAN+U can choose the wrong magnetic order, or give one to a crystal that really has none."], "caution": "Some of these results are doubtful; see the notes after them.", "values": {"formation_energy_eV_per_atom": -3.217, "energy_above_hull_meV_per_atom": 0, "band_gap_eV": 0.61, "gap_is_direct": false, "least_direct_gap_eV": 0.68, "density_g_per_cm3": 7.64, "volume_Å3_per_atom": 16.67, "magnetic_order": "antiferromagnetic", "kind_of_order_is_decided_in_this_method": true, "net_moment_μB_per_formula_unit": 0.0, "band_gap_with_spin_orbit_eV": 0.57, "dimensions_of_bonding": 3, "is_polar": false, "nearest_neighbours_Å": {"Pu–O": 2.14, "Eu–O": 2.3, "Ba–O": 2.69}, "neighbours": {"Ba": "9 O at 2.69 to 3.31 Å [3 more O at 3.50 to 3.55 Å]", "Eu": "6 O (2 at 2.30 and 4 at 2.31 Å) [EuO₆ octahedron]", "Pu": "6 O (4 at 2.14 and 2 at 2.15 Å) [PuO₆ octahedron]", "O1": "1 Pu at 2.14 Å, 1 Eu at 2.31 Å and 3 Ba (1 at 2.69, 1 at 2.94 and 1 at 3.31 Å)", "O2": "1 Pu at 2.14 Å, 1 Eu at 2.30 Å and 3 Ba (1 at 2.77, 1 at 2.92 and 1 at 3.21 Å)", "O3": "1 Pu at 2.15 Å, 1 Eu at 2.31 Å and 3 Ba (1 at 2.74, 1 at 2.91 and 1 at 3.20 Å)"}, "shortest_distances_of_other_pairs_Å": {"Ba–Pu": 3.69, "Ba–Eu": 3.69}, "lowest_mixture_of_other_formulas": [{"formula": "Ba3PuO6", "space_group": "P2_1/c", "share_of_atoms": 0.5, "formation_energy_eV_per_atom": -3.025, "structure_is_by_analogy": true}, {"formula": "Eu2O3", "space_group": "Ia-3", "share_of_atoms": 0.25, "formation_energy_eV_per_atom": -3.226}, {"formula": "BaPuO3", "space_group": "Pnma", "share_of_atoms": 0.25, "formation_energy_eV_per_atom": -3.381, "structure_is_from": "the Materials Project"}], "energy_above_that_mixture_meV_per_atom": -53}, "structure": {"cell": {"a": 6.215, "b": 6.164, "c": 10.676, "beta": 125.39}, "sites": [["Ba", "4e", 0.2563, 0.0162, 0.7502], ["Eu", "2a", 0, 0, 0], ["Pu", "2d", 0.5, 0, 0.5], ["O", "4e", 0.1855, 0.0144, 0.2599], ["O", "4e", 0.2786, 0.7219, 0.0383], ["O", "4e", 0.3226, 0.2378, 0.0422]], "relaxed_in": "r²SCAN+U (U = 1 eV on Pu)", "before_relaxation": {"source": "a guess, made by putting other elements into another crystal's structure, and relaxing or resizing it with learned potentials", "space_group": "P2_1/c", "cell": {"a": 6.195, "b": 6.166, "c": 10.66, "beta": 125.29}, "sites": [["Ba", "4e", 0.2565, 0.0171, 0.7497], ["Eu", "2a", 0, 0, 0], ["Pu", "2d", 0.5, 0, 0.5], ["O", "4e", 0.188, 0.0146, 0.2628], ["O", "4e", 0.2807, 0.7173, 0.0395], ["O", "4e", 0.3266, 0.239, 0.0425]]}}, "notes_on_the_results": {"notes": ["Learned potentials relaxed some other structures of this formula and put them higher, and DFT didn't calculate them, so one may still be lower. The nearest is in space group Fm-3m, and is estimated to lie about 40 meV per atom higher.", "The relaxed crystal is itself among the listed phases, one built by analogy with a form of Ba₂CaUO₆.", "Its Eu has a moment of about 6 μB, which marks it as trivalent, or nearly so. The real trivalent ion has no moment in its ground state, since its orbital moment, which is left out here, cancels its spin. r²SCAN+U also puts its one empty majority-spin 4f level at or just above the Fermi level, which closes any real gap or makes it far too narrow.", "Occupations of the f shells' natural orbitals, out of 1 for each spin, with U = 1 eV on Pu: Pu, majority 0.99 × 2, 0.98, 0.32 × 2, 0.31, 0.01 and minority 0.21 × 2, 0.20, 0.07 × 3, 0.00. These 5f orbitals are found without spin–orbit coupling, which would mix them, so the real states are combinations of them.", "The electrons with a U may settle in several states, and this is the lowest that a search found in this cell.", "Spin–orbit coupling changes the gap by at most a third, and on average narrows the direct gaps by under a third of the least one, so the bands are taken not to be inverted by it. Its band edges weren't searched for again with spin–orbit coupling, so its gap with that may be too wide."]}, "run_times": {"relaxation_and_ground_state": ["The learned potential PET-OMat, first guess at the structure, which DFT may not use (20 atoms): 9 s on 4 vCPUs (Intel Xeon).", "r²SCAN+U single point, 2 runs (20 atoms, 36 k-points, spin-polarised): 9.1 to 12 min each on 4 vCPUs (Intel Xeon).", "r²SCAN+U single point, 32 runs (spin-polarised): from 38 s (40 atoms, 12 k-points, light settings) to 10 min (40 atoms, 32 k-points, light settings) on 16 vCPUs, summing to 2.2 h.", "r²SCAN+U search for the lowest filling of the orbitals (20 atoms, 8 k-points, spin-polarised, light settings): 11 min on 4 vCPUs (Intel Xeon).", "r²SCAN+U search for the lowest filling of the orbitals (40 atoms, 9 k-points, spin-polarised, light settings): 1.8 min on 16 vCPUs (Intel Xeon).", "r²SCAN+U relaxation, with its SCF unconverged, 3 runs (20 atoms, spin-polarised): from 2.4 min (60 k-points) to 5.2 min (120 k-points) on 16 vCPUs (Intel Xeon), summing to 12 min.", "r²SCAN+U relaxation (20 atoms, 60 k-points, spin-polarised, 7 steps): 25 min on 16 vCPUs (Intel Xeon).", "r²SCAN+U relaxation, 2 runs (20 atoms, spin-polarised): 14 min (60 k-points, 6 steps) and 57 min (120 k-points, 13 steps) on 32 vCPUs (Intel Xeon).", "r²SCAN+U single point with band energies, 3 runs (40 atoms, spin-polarised): from 3.7 min (16 k-points, bands at 12 k-points) to 14 min (60 k-points, bands at 76 k-points) on 16 vCPUs (Intel Xeon), summing to 29 min.", "r²SCAN+U+SOC single point with band energies (40 atoms, 16 k-points, bands at 12 k-points): 57 min on 16 vCPUs (Intel Xeon).", "Together these used 109 vCPU-hours."]}}